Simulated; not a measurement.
{"formula": "Ba6BiSe2At3", "space_group": "C2/m", "property": "electric field gradients and quadrupole couplings", "method": {"name": "r²SCAN+rVV10", "program": "dft", "known_error": "In our tests on 74 crystals, 83 quadrupole couplings of various elements lay typically 10% from the measured ones, and within 25% four times in five, though small ones can be far off."}, "notes": ["The gradients are for atoms at rest. Vzz is the tensor's principal value of largest size. A coupling is the size of eQVzz/h, for the isotope's tabulated quadrupole moment Q (Stone, IAEA, INDC(NDS)-0833, 2021, and for Bi arXiv:2503.19488). A site's number counts its element's sites in the structure's order. The gradients are calculated with harder PAW data than usual, which can change the gradients at elements other than Bi by about a tenth.", "Spin–orbit coupling is left out, which can move the gradients at and beside Bi and At. In our tests it moved some heavy elements' by next to nothing, and Bi's in Bi₂Se₃ by over half.", "The remaining notes are on the crystal's structure and ground state.", "Nearly all the compounds of At from which the hull is built are copies of like elements' compounds, so a missing competing phase is likelier than usual.", "Spin–orbit coupling, left out unless a result names it, is strong in At. In our r²SCAN tests it raised four astatides' formation energies by 0.2 eV per At atom, lowered KAtF₄'s by as much, and narrowed the astatides' gaps by up to 0.9 eV."], "caution": "Some of these results are doubtful; see the notes after them.", "values": {"sites": {"Ba1": {"Vzz_1e21_V_per_m2": -2.63, "asymmetry": 0.5, "isotope": "137Ba", "quadrupole_coupling_size_MHz": 15.0, "highest_NQR_line_MHz": 7.81}, "Ba2": {"Vzz_1e21_V_per_m2": -2.56, "asymmetry": 0.52, "isotope": "137Ba", "quadrupole_coupling_size_MHz": 14.6, "highest_NQR_line_MHz": 7.63}, "Bi": {"Vzz_1e21_V_per_m2": 6.98, "asymmetry": 0.07, "Vzz_axis": "at 61° to its shortest bond (to Ba)", "isotope": "209Bi", "quadrupole_coupling_size_MHz": 71.2, "highest_NQR_line_MHz": 11.9}, "Se": {"Vzz_1e21_V_per_m2": 1.94, "asymmetry": 0.08}, "At1": {"Vzz_1e21_V_per_m2": -7.25, "asymmetry": 0.54}, "At2": {"Vzz_1e21_V_per_m2": -3.21, "asymmetry": 0.98}}}, "structure": {"cell": {"a": 8.402, "b": 14.567, "c": 8.742, "beta": 108.74}, "sites": [["Ba", "4i", 0.2746, 0, 0.7878], ["Ba", "8j", 0.2443, 0.1724, 0.2153], ["Bi", "2a", 0, 0, 0], ["Se", "4g", 0, 0.3328, 0], ["At", "2d", 0, 0.5, 0.5], ["At", "4h", 0, 0.1616, 0.5]], "relaxed_in": "r²SCAN+rVV10", "starting_structure": "a guess, made by putting other elements into another crystal's structure, with its cell estimated from like compounds, by learned potentials and a fit to DFT's volumes"}, "ground_state": {"method": "r²SCAN+rVV10", "program": "dft", "energy_above_hull_meV_per_atom": 0, "magnetic_order": "none"}, "notes_on_the_results": {"notes": ["By Löwdin's projections, Bi's p orbital along the axis of Vzz holds 1.32 electrons, and the two across it 1.30 each on average. These counts move charge from anions to cations, so they compare only between sites with like neighbours, and to about 0.03 electron. In our tests an imbalance of under 0.2 electron followed the gradient poorly.", "At Ba1, Ba2, Se, At1 and At2, a coarser mesh of k-points may change the gradient by up to a quarter, or by 0.04 × 10²¹ V/m² where it is small.", "Where the asymmetry is near 1, Vzz's sign and axis say little."]}, "run_times": {"this_property": ["r²SCAN+rVV10 single point with electric field gradients, 2 runs (12 atoms, 800 eV cutoff): 1.8 min (192 k-points) and 3.0 min (448 k-points) on 16 vCPUs (Intel Xeon).", "r²SCAN+rVV10 single point (12 atoms, 192 k-points): 51 s on 16 vCPUs (Intel Xeon).", "Together these used 91 vCPU-minutes."]}}